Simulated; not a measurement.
{"formula": "VMo2O6", "space_group": "P4_2/mnm", "property": "a calculation that gave no result", "of": {"calculation": "magnetocrystalline anisotropy", "settings": {"functional": "r2SCAN", "self-consistent": false}}, "method": {"name": "magnetocrystalline anisotropy, for the crystal as relaxed in r²SCAN+U (U = 1 eV on V and 2.7 eV on Mo)", "program": "dft"}, "notes": ["The remaining notes are on the crystal's structure and ground state.", "r²SCAN+U can choose the wrong magnetic order, or give one to a crystal that really has none.", "A U can give moments to a compound with one d electron that really has none, as it does the metal SrVO₃, and VO₂, whose ions really pair."], "caution": "The crystal's structure or ground state is in some doubt; see the notes after the results.", "structure": {"cell": {"a": 4.587, "c": 9.382}, "sites": [["V", "2a", 0, 0, 0], ["Mo", "4e", 0, 0, 0.333], ["O", "4f", 0.2933, 0.2933, 0], ["O", "8j", 0.3047, 0.3047, 0.3365]], "relaxed_in": "r²SCAN+U (U = 1 eV on V and 2.7 eV on Mo)", "starting_structure": "a calculated one from the Alexandria database"}, "ground_state": {"method": "r²SCAN+U", "program": "dft", "energy_above_hull_meV_per_atom": 11, "magnetic_order": "ferromagnetic"}, "notes_on_the_results": {"notes": ["The anisotropy is not settled, since the spins' response to spin–orbit coupling could not be solved.", "The remaining notes are on the crystal's structure and ground state.", "The gap depends on the magnetic order: on the k-points of the final runs in r²SCAN+U, an order with opposed spins at +17.0 meV per V or Mo atom has a gap of about 0.4 eV, where the given order has none.", "The crystal comes out as a metal with its U, which suits insulators: a U favours moments, and an order of charges or orbitals that would open a gap can be missed.", "A U works against bonds between atoms of Mo or W, and favours moments in their place: in our tests with r²SCAN, it removed the pairs of MoO₂'s measured structure, and took the real La₂Mo₂O₇ from 9 to 67 meV per atom above the hull. Here such atoms have moments and lie near enough to bond, so those moments, the structure and any gap may be false, and the crystal may seem more stable than it is."]}, "run_times": {"this_calculation": ["r²SCAN single point with force-theorem magnetic anisotropy, stopped by an error (18 atoms, 216 k-points, spin-polarised): 34 s on 16 vCPUs (AMD EPYC)."]}}